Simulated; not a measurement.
{"formula": "YNi6Ga4", "space_group": "P-6m2", "property": "Bader charges", "method": {"name": "r²SCAN, with Bader's analysis of the density", "program": "our DFT code", "known_error": "In our tests on over 100 crystals, our DFT code's and VASP's mean charges of an element differed by 0.01 e in the median, and by about 0.3 e at most, in perchlorates, where our DFT code's match a calculation with all the electrons."}, "notes": ["Sites are numbered by element in the order of the structure's list, and are given only where an element's atoms differ by 0.05 e or more.", "A Bader charge is not an oxidation state: in a salt it's usually smaller, and in an alloy it also counts how the atoms share the space.", "Our own script averages the atoms' charges, and gives any maximum of the density on a bond between two like atoms of a non-metal or metalloid to those atoms.", "Electrons between the atoms, as in an electride, count as an atom's unless the density has a maximum there."], "values": {"mean_charges_e": {"Y": 1.75, "Ni": -0.32, "Ga": 0.05}, "charges_of_unlike_sites_e": {"Ni1": -0.28, "Ni2": -0.37, "Ga1": 0.22, "Ga2": -0.01}, "mean_basin_volumes_Å3": {"Y": 14.8, "Ni": 13.3, "Ga": 13.5}}, "structure": {"cell": {"a": 6.753, "c": 3.764}, "sites": [["Y", "1a", 0, 0, 0], ["Ni", "3j", 0.5347, 0.4653, 0], ["Ni", "3k", 0.207, 0.793, 0.5], ["Ga", "1c", "1/3", "2/3", 0], ["Ga", "3k", 0.8012, 0.1988, 0.5]], "relaxed_in": "r²SCAN", "starting_structure": "a calculated one from the Alexandria database"}, "ground_state": {"method": "r²SCAN", "program": "our DFT code", "energy_above_hull_meV_per_atom": 42, "magnetic_order": "none"}, "run_times": {"this_property": ["Our DFT code, r²SCAN single point with Bader charges (11 atoms, 832 k-points): 56 s on 4 vCPUs (AMD EPYC)."]}}